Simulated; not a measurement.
{"material": "amorphous Mg₀.₇Al₀.₃O₁.₁₅ on GaSb", "family": "amorphous insulators on silicon, germanium and other cubic channels", "design": {"channel": "GaSb", "host": "Mg", "guest": "Al", "share": 0.3, "nitrogen": 0}, "what": "one periodic stack of amorphous Mg₀.₇Al₀.₃O₁.₁₅ and GaSb(001), with two interfaces", "formula": "Al28Ga48Mg65O119Sb40", "method": "A stack is periodic, with two abrupt interfaces on GaSb(001), and has no native oxide, interlayer, hydrogen or fixed charge. Both of the channel's faces end in Ga. The insulator has just enough extra anions to take the electrons of the faces' cut bonds. The insulator was melted and quenched between the faces by the learned potential PET-MAD, with every mass set to 25 u, under restraints that keep the channel whole, its back bonds free of anions, the anions apart and the film unpolarised. Then r²SCAN relaxed it for up to about eight steps at one k-point, with the channel's inner planes held, and lined up the two sides by the potentials at their atoms. The insulator's edges are medians over 6 cells of the glass alone, which PET-MAD quenched and r²SCAN relaxed. They are from PBE0 with 1/ε∞ of exact exchange, in one snapshot of PET-MAD's zero-point and 300 K vibrations. The channel's edges are HSE06's at r²SCAN's lattice, with the valence edge raised as spin–orbit coupling raises r²SCAN's. The code is our DFT code, but for the channel's lattice and spin–orbit shift and the glass's ε∞, which are VASP's.", "check_against_measurements": {"summary": "This method failed its check, against internal photoemission from one group on 12 channels and photoemission from seven groups on silicon. Between channels, a change in the insulator's conduction edge over the channel's valence edge was 0.68 eV off (root mean square), where 0.5 was allowed and predicting no change gives 0.70. A change of insulator was 0.69 eV off for electrons, against 0.64, and 0.87 for holes, against 0.92. Without silica, both were about twice as far off as predicting no change. Against internal photoemission, the conduction edges of insulators other than silica lay 0.5 eV too low on silicon, on average, and 0.5 eV too high on germanium. Barriers for holes were 0.7 eV too high on average, and Al₂O₃'s and HfO₂'s on silicon 0.9 to 2.3 eV too high. Nine of the alloy channels weren't compared, SiGe among them. The channel's gap, which the barrier for electrons subtracts, is unchecked, as are the density, the permittivity and the bonds.", "properties": {}}, "caveats": ["The potential feels no long-range field, and it sets where the ions near the interface end up, and so the interface's dipole. Melting eight pairs again in r²SCAN moved their mean barriers by up to 0.7 eV, and the standard errors leave that out.", "A stack has a gap if r²SCAN gives it over 0.3 eV at its one k-point. The others are averaged in, and the mean is unsound if they are the majority.", "By our own rule, a cell is partly crystallised if its cations' strongest Bragg peak is over half a perfect crystal's. Glassy ones have 0.15 to 0.4 of it, and some lie between.", "The hybrid's gaps of these glasses can miss those of real films by about 2 eV either way. Silica's is 9.9 eV against a measured 8.9 (Afanas'ev and Stesmans, 2000)."], "this_stack": {"electron_barrier_ev": 2.273, "hole_barrier_ev": 3.357, "r2scan_gap_at_one_k_point_ev": 1.15}, "mean_of_all_stacks": {"electron_barrier_ev": 2.157, "hole_barrier_ev": 3.474, "percent_with_a_gap": 90.0}, "partly_crystallised": false, "strongest_bragg_peak_of_the_cations": 0.116, "mean_atom_of_the_channel_faces": {"bonds_to_insulator_anions": 2.0, "bonds_to_insulator_cations": 0.375, "bonds_along_the_face": 0.0, "share_with_under_four_bonds": 0.062}, "largest_force_left_ev_angstrom": 0.036, "quench_ps": 13.8, "structure_from_learned_potential": {"lattice_angstrom": [[12.272, 0.0, 0.0], [0.0, 12.272, 0.0], [0.0, 0.0, 33.76]], "sites_fractional": [["Ga", 0.9723, 0.9918, 0.4542], ["Ga", 0.2901, 0.2736, 0.4548], ["Ga", 0.9785, 0.4715, 0.4482], ["Ga", 0.2684, 0.7998, 0.4631], ["Ga", 0.492, 0.9681, 0.4575], ["Ga", 0.7481, 0.2773, 0.4541], ["Ga", 0.4879, 0.4751, 0.4484], ["Ga", 0.7978, 0.7785, 0.4613], ["Sb", 0.1345, 0.369, 0.4094], ["Sb", 0.3831, 0.1173, 0.4123], ["Sb", 0.1285, 0.8884, 0.4104], ["Sb", 0.3661, 0.6333, 0.4157], ["Sb", 0.6272, 0.3792, 0.4025], ["Sb", 0.8624, 0.1303, 0.4112], ["Sb", 0.6371, 0.8659, 0.4127], ["Sb", 0.8801, 0.6306, 0.4102], ["Ga", 0.0005, 0.2478, 0.3648], ["Ga", 0.2532, 0.0046, 0.3635], ["Ga", 0.007, 0.7542, 0.3646], ["Ga", 0.251, 0.5049, 0.3649], ["Ga", 0.4985, 0.2455, 0.3632], ["Ga", 0.7463, 0.9984, 0.3644], ["Ga", 0.5006, 0.7463, 0.3666], ["Ga", 0.7565, 0.5088, 0.3622], ["Sb", 0.125, 0.125, 0.3181], ["Sb", 0.375, 0.375, 0.3181], ["Sb", 0.125, 0.625, 0.3181], ["Sb", 0.375, 0.875, 0.3181], ["Sb", 0.625, 0.125, 0.3181], ["Sb", 0.875, 0.375, 0.3181], ["Sb", 0.625, 0.625, 0.3181], ["Sb", 0.875, 0.875, 0.3181], ["Ga", 0.0, 0.0, 0.2726], ["Ga", 0.25, 0.25, 0.2726], ["Ga", 0.0, 0.5, 0.2726], ["Ga", 0.25, 0.75, 0.2726], ["Ga", 0.5, 0.0, 0.2726], ["Ga", 0.75, 0.25, 0.2726], ["Ga", 0.5, 0.5, 0.2726], ["Ga", 0.75, 0.75, 0.2726], ["Sb", 0.125, 0.375, 0.2272], ["Sb", 0.375, 0.125, 0.2272], ["Sb", 0.125, 0.875, 0.2272], ["Sb", 0.375, 0.625, 0.2272], ["Sb", 0.625, 0.375, 0.2272], ["Sb", 0.875, 0.125, 0.2272], ["Sb", 0.625, 0.875, 0.2272], ["Sb", 0.875, 0.625, 0.2272], ["Ga", 0.0, 0.25, 0.1818], ["Ga", 0.25, 0.0, 0.1818], ["Ga", 0.0, 0.75, 0.1818], ["Ga", 0.25, 0.5, 0.1818], ["Ga", 0.5, 0.25, 0.1818], ["Ga", 0.75, 0.0, 0.1818], ["Ga", 0.5, 0.75, 0.1818], ["Ga", 0.75, 0.5, 0.1818], ["Sb", 0.125, 0.125, 0.1363], ["Sb", 0.375, 0.375, 0.1363], ["Sb", 0.125, 0.625, 0.1363], ["Sb", 0.375, 0.875, 0.1363], ["Sb", 0.625, 0.125, 0.1363], ["Sb", 0.875, 0.375, 0.1363], ["Sb", 0.625, 0.625, 0.1363], ["Sb", 0.875, 0.875, 0.1363], ["Ga", 0.0019, 0.0008, 0.0881], ["Ga", 0.2517, 0.2478, 0.0902], ["Ga", 0.0004, 0.5027, 0.0897], ["Ga", 0.2441, 0.756, 0.0912], ["Ga", 0.502, 0.0025, 0.0901], ["Ga", 0.7477, 0.2512, 0.0917], ["Ga", 0.5048, 0.4993, 0.0913], ["Ga", 0.7564, 0.7486, 0.0881], ["Sb", 0.1217, 0.3721, 0.0451], ["Sb", 0.3957, 0.1479, 0.0435], ["Sb", 0.135, 0.8833, 0.04], ["Sb", 0.3952, 0.6491, 0.0505], ["Sb", 0.6456, 0.39, 0.0446], ["Sb", 0.8695, 0.1326, 0.0444], ["Sb", 0.6257, 0.8749, 0.0453], ["Sb", 0.8975, 0.6339, 0.0374], ["Ga", 0.975, 0.2677, 0.9963], ["Ga", 0.3119, 0.9859, 0.0042], ["Ga", 0.0192, 0.7623, 0.9835], ["Ga", 0.2714, 0.506, 0.0199], ["Ga", 0.5342, 0.2724, 0.993], ["Ga", 0.714, 0.0349, 0.0021], ["Ga", 0.5024, 0.7669, 0.9906], ["Ga", 0.8, 0.4813, 0.9942], ["O", 0.4971, 0.576, 0.8848], ["Mg", 0.2636, 0.8555, 0.5617], ["Mg", 0.0198, 0.0687, 0.7857], ["Mg", 0.8819, 0.7777, 0.8276], ["O", 0.6018, 0.9633, 0.641], ["O", 0.6155, 0.2105, 0.7659], ["Al", 0.4134, 0.6892, 0.7924], ["O", 0.9842, 0.7721, 0.639], ["O", 0.9911, 0.0022, 0.6332], ["O", 0.713, 0.5028, 0.9515], ["Mg", 0.6855, 0.9649, 0.5887], ["Mg", 0.4744, 0.8633, 0.6249], ["O", 0.3925, 0.8721, 0.4824], ["O", 0.5897, 0.3422, 0.5728], ["O", 0.6197, 0.4547, 0.8017], ["Al", 0.1093, 0.0224, 0.5993], ["Mg", 0.5182, 0.3357, 0.5159], ["Mg", 0.2894, 0.1652, 0.6601], ["O", 0.6604, 0.2418, 0.4986], ["O", 0.8016, 0.0714, 0.7668], ["Mg", 0.2953, 0.3938, 0.6118], ["Mg", 0.3484, 0.5442, 0.8594], ["Mg", 0.2445, 0.8724, 0.663], ["Al", 0.9035, 0.8909, 0.6319], ["O", 0.0221, 0.9782, 0.7319], ["Mg", 0.4477, 0.4614, 0.6853], ["Mg", 0.3884, 0.8658, 0.8581], ["O", 0.3261, 0.4149, 0.8932], ["O", 0.9073, 0.384, 0.9672], ["O", 0.8352, 0.5041, 0.6678], ["O", 0.7252, 0.9968, 0.9483], ["Mg", 0.2289, 0.2761, 0.8797], ["O", 0.3985, 0.8633, 0.6759], ["O", 0.1785, 0.1227, 0.8935], ["O", 0.1379, 0.7453, 0.9477], ["O", 0.4471, 0.1156, 0.7018], ["Mg", 0.486, 0.2912, 0.7883], ["Al", 0.3425, 0.1088, 0.7385], ["O", 0.9432, 0.1162, 0.8401], ["Mg", 0.1316, 0.6105, 0.5174], ["O", 0.9293, 0.1463, 0.6917], ["Mg", 0.6845, 0.5896, 0.6831], ["O", 0.2192, 0.258, 0.5034], ["Al", 0.7495, 0.7729, 0.5587], ["O", 0.37, 0.0128, 0.839], ["O", 0.4117, 0.3547, 0.4706], ["O", 0.6488, 0.0048, 0.8318], ["O", 0.621, 0.8934, 0.7253], ["Al", 0.6774, 0.8762, 0.6755], ["Al", 0.9631, 0.8371, 0.897], ["Al", 0.283, 0.1367, 0.8261], ["O", 0.0124, 0.3555, 0.6901], ["Mg", 0.6724, 0.9764, 0.7749], ["O", 0.3635, 0.1942, 0.8683], ["Al", 0.0836, 0.7613, 0.6004], ["O", 0.5508, 0.2777, 0.8451], ["Mg", 0.0248, 0.2849, 0.8252], ["Mg", 0.4524, 0.3062, 0.89], ["O", 0.5197, 0.0644, 0.9101], ["O", 0.8323, 0.8709, 0.8752], ["O", 0.8113, 0.9298, 0.6721], ["O", 0.7503, 0.6153, 0.7386], ["O", 0.0707, 0.652, 0.5686], ["O", 0.7466, 0.8372, 0.7959], ["Al", 0.0215, 0.8606, 0.7614], ["Mg", 0.1082, 0.5191, 0.596], ["O", 0.9089, 0.2774, 0.5392], ["O", 0.5229, 0.8262, 0.8804], ["Al", 0.8972, 0.4064, 0.5171], ["O", 0.225, 0.034, 0.5603], ["Mg", 0.814, 0.5121, 0.6007], ["Mg", 0.7706, 0.5732, 0.9045], ["O", 0.0297, 0.2202, 0.7659], ["Al", 0.6167, 0.1187, 0.524], ["Mg", 0.5809, 0.4921, 0.7488], ["O", 0.1688, 0.0444, 0.8122], ["O", 0.742, 0.6439, 0.579], ["O", 0.7788, 0.2702, 0.8211], ["Al", 0.9687, 0.461, 0.6589], ["O", 0.9672, 0.4476, 0.6068], ["O", 0.683, 0.6863, 0.8802], ["Mg", 0.609, 0.6739, 0.6113], ["Mg", 0.9098, 0.1165, 0.5441], ["Mg", 0.8139, 0.4515, 0.7252], ["Mg", 0.02, 0.6923, 0.6884], ["O", 0.6207, 0.1516, 0.981], ["O", 0.5474, 0.5081, 0.4989], ["Al", 0.8812, 0.6377, 0.7597], ["O", 0.9608, 0.3273, 0.8814], ["O", 0.2227, 0.7691, 0.6173], ["Mg", 0.0426, 0.8736, 0.5177], ["Mg", 0.3763, 0.0697, 0.5709], ["O", 0.7214, 0.4445, 0.8719], ["O", 0.3732, 0.3461, 0.5597], ["O", 0.1082, 0.4742, 0.9288], ["O", 0.4574, 0.3831, 0.6316], ["O", 0.555, 0.7055, 0.8008], ["O", 0.3836, 0.5512, 0.8033], ["Al", 0.67, 0.3565, 0.8343], ["O", 0.1535, 0.8221, 0.7759], ["O", 0.1696, 0.7741, 0.5039], ["O", 0.731, 0.0989, 0.5571], ["Mg", 0.7494, 0.2923, 0.5636], ["Al", 0.2487, 0.3765, 0.5331], ["O", 0.0051, 0.4978, 0.5023], ["Mg", 0.6633, 0.7436, 0.7595], ["O", 0.8575, 0.38, 0.4668], ["O", 0.0256, 0.4404, 0.8131], ["Mg", 0.5244, 0.0982, 0.8501], ["O", 0.3564, 0.9744, 0.753], ["Mg", 0.5798, 0.2689, 0.7145], ["O", 0.324, 0.7771, 0.8194], ["O", 0.9263, 0.5456, 0.8995], ["O", 0.42, 0.8961, 0.9826], ["Al", 0.5544, 0.7038, 0.9073], ["Mg", 0.8716, 0.0146, 0.7176], ["O", 0.1974, 0.0252, 0.6448], ["Mg", 0.0788, 0.0647, 0.6851], ["Al", 0.1585, 0.1553, 0.9438], ["Mg", 0.1755, 0.9088, 0.933], ["O", 0.8231, 0.8747, 0.5867], ["Al", 0.2162, 0.7204, 0.7459], ["O", 0.9127, 0.8654, 0.479], ["O", 0.8099, 0.294, 0.6173], ["Al", 0.0795, 0.4948, 0.7705], ["O", 0.1559, 0.3778, 0.5727], ["Al", 0.3736, 0.6487, 0.5933], ["Mg", 0.322, 0.49, 0.7532], ["O", 0.225, 0.281, 0.9416], ["Mg", 0.6874, 0.5714, 0.526], ["Mg", 0.074, 0.045, 0.8621], ["Mg", 0.1402, 0.1337, 0.5279], ["Mg", 0.1881, 0.2546, 0.765], ["O", 0.0452, 0.1424, 0.5769], ["Mg", 0.4351, 0.7058, 0.6915], ["O", 0.0305, 0.1712, 0.9626], ["O", 0.5232, 0.3485, 0.9425], ["O", 0.4427, 0.6774, 0.9472], ["Al", 0.5453, 0.4573, 0.6004], ["O", 0.7833, 0.4524, 0.5439], ["Mg", 0.3339, 0.0582, 0.9], ["Mg", 0.4562, 0.5091, 0.9382], ["O", 0.0239, 0.7402, 0.8642], ["Mg", 0.4845, 0.8498, 0.5345], ["O", 0.2324, 0.6402, 0.8796], ["O", 0.2344, 0.3101, 0.653], ["O", 0.3599, 0.7146, 0.7447], ["O", 0.7449, 0.7238, 0.5084], ["Mg", 0.8128, 0.1733, 0.6531], ["O", 0.0822, 0.5531, 0.6617], ["O", 0.2733, 0.5537, 0.6086], ["O", 0.961, 0.5294, 0.7409], ["O", 0.4557, 0.3822, 0.7388], ["Mg", 0.7586, 0.8477, 0.9305], ["O", 0.9517, 0.751, 0.7387], ["O", 0.8301, 0.2992, 0.7409], ["Al", 0.9759, 0.4208, 0.92], ["Mg", 0.0134, 0.3007, 0.5864], ["Mg", 0.1752, 0.4102, 0.6905], ["O", 0.1631, 0.6135, 0.7764], ["O", 0.8687, 0.6279, 0.8107], ["O", 0.7206, 0.2135, 0.9076], ["Mg", 0.2262, 0.6269, 0.6586], ["O", 0.9118, 0.7911, 0.9448], ["Mg", 0.8296, 0.9928, 0.8283], ["O", 0.2607, 0.511, 0.5146], ["O", 0.3187, 0.8837, 0.909], ["Mg", 0.6516, 0.8349, 0.8442], ["Mg", 0.5377, 0.1092, 0.6542], ["Al", 0.2371, 0.4198, 0.9359], ["O", 0.0181, 0.0406, 0.5045], ["Mg", 0.4076, 0.5748, 0.5218], ["O", 0.0498, 0.9437, 0.9039], ["Mg", 0.168, 0.7133, 0.8299], ["Mg", 0.9079, 0.4993, 0.8427], ["O", 0.5336, 0.5923, 0.7073], ["O", 0.4952, 0.1693, 0.5467], ["O", 0.2419, 0.0426, 0.9593], ["Mg", 0.467, 0.9467, 0.7157], ["O", 0.3051, 0.5299, 0.6947], ["O", 0.1748, 0.7457, 0.6968], ["O", 0.6608, 0.4132, 0.7067], ["Mg", 0.8482, 0.2169, 0.8716], ["Mg", 0.4956, 0.9131, 0.9298], ["O", 0.5692, 0.995, 0.5041], ["Mg", 0.7076, 0.3662, 0.6543], ["O", 0.4909, 0.5653, 0.5741], ["O", 0.3193, 0.4885, 0.9695], ["O", 0.455, 0.7016, 0.6311], ["O", 0.96, 0.9115, 0.8045], ["O", 0.3514, 0.1925, 0.7816], ["Al", 0.7577, 0.2113, 0.7736], ["Al", 0.647, 0.1097, 0.9304], ["Mg", 0.6824, 0.3648, 0.9224], ["O", 0.1856, 0.256, 0.8257], ["O", 0.6569, 0.206, 0.6677], ["O", 0.6121, 0.7894, 0.9489], ["O", 0.1812, 0.4078, 0.7491], ["Mg", 0.2944, 0.7227, 0.9251], ["Mg", 0.2676, 0.9247, 0.795], ["O", 0.6158, 0.8242, 0.5699], ["Mg", 0.606, 0.5808, 0.8387], ["O", 0.4178, 0.1586, 0.6187], ["O", 0.2184, 0.1487, 0.7165], ["O", 0.6512, 0.5076, 0.6289], ["Al", 0.4678, 0.2653, 0.5882], ["O", 0.6693, 0.742, 0.6604], ["Al", 0.9579, 0.2585, 0.723], ["O", 0.4087, 0.9205, 0.5779], ["O", 0.3696, 0.7199, 0.5474], ["O", 0.0834, 0.886, 0.5737], ["Mg", 0.0809, 0.6259, 0.9034]]}, "structure_after_r2scan": {"lattice_angstrom": [[12.272, 0.0, 0.0], [0.0, 12.272, 0.0], [0.0, 0.0, 33.76]], "sites_fractional": [["Ga", 0.964, 0.9854, 0.4531], ["Ga", 0.2794, 0.2678, 0.4546], ["Ga", 0.9701, 0.4636, 0.4483], ["Ga", 0.2584, 0.7898, 0.4629], ["Ga", 0.4834, 0.9579, 0.457], ["Ga", 0.7379, 0.2706, 0.4539], ["Ga", 0.4785, 0.4692, 0.4486], ["Ga", 0.7879, 0.77, 0.4605], ["Sb", 0.1287, 0.3668, 0.4091], ["Sb", 0.3787, 0.113, 0.4131], ["Sb", 0.1246, 0.8871, 0.4103], ["Sb", 0.3606, 0.6284, 0.4156], ["Sb", 0.6207, 0.3774, 0.4025], ["Sb", 0.8563, 0.1265, 0.411], ["Sb", 0.6318, 0.862, 0.4121], ["Sb", 0.8772, 0.6256, 0.41], ["Ga", 0.9971, 0.2443, 0.3649], ["Ga", 0.2512, 0.0029, 0.3635], ["Ga", 0.0048, 0.7519, 0.3649], ["Ga", 0.2475, 0.5019, 0.3647], ["Ga", 0.4945, 0.2414, 0.3635], ["Ga", 0.7424, 0.9948, 0.3641], ["Ga", 0.497, 0.7425, 0.3666], ["Ga", 0.753, 0.5055, 0.3624], ["Sb", 0.125, 0.125, 0.3181], ["Sb", 0.375, 0.375, 0.3181], ["Sb", 0.125, 0.625, 0.3181], ["Sb", 0.375, 0.875, 0.3181], ["Sb", 0.625, 0.125, 0.3181], ["Sb", 0.875, 0.375, 0.3181], ["Sb", 0.625, 0.625, 0.3181], ["Sb", 0.875, 0.875, 0.3181], ["Ga", 0.0, 0.0, 0.2726], ["Ga", 0.25, 0.25, 0.2726], ["Ga", 0.0, 0.5, 0.2726], ["Ga", 0.25, 0.75, 0.2726], ["Ga", 0.5, 0.0, 0.2726], ["Ga", 0.75, 0.25, 0.2726], ["Ga", 0.5, 0.5, 0.2726], ["Ga", 0.75, 0.75, 0.2726], ["Sb", 0.125, 0.375, 0.2272], ["Sb", 0.375, 0.125, 0.2272], ["Sb", 0.125, 0.875, 0.2272], ["Sb", 0.375, 0.625, 0.2272], ["Sb", 0.625, 0.375, 0.2272], ["Sb", 0.875, 0.125, 0.2272], ["Sb", 0.625, 0.875, 0.2272], ["Sb", 0.875, 0.625, 0.2272], ["Ga", 0.0, 0.25, 0.1818], ["Ga", 0.25, 0.0, 0.1818], ["Ga", 0.0, 0.75, 0.1818], ["Ga", 0.25, 0.5, 0.1818], ["Ga", 0.5, 0.25, 0.1818], ["Ga", 0.75, 0.0, 0.1818], ["Ga", 0.5, 0.75, 0.1818], ["Ga", 0.75, 0.5, 0.1818], ["Sb", 0.125, 0.125, 0.1363], ["Sb", 0.375, 0.375, 0.1363], ["Sb", 0.125, 0.625, 0.1363], ["Sb", 0.375, 0.875, 0.1363], ["Sb", 0.625, 0.125, 0.1363], ["Sb", 0.875, 0.375, 0.1363], ["Sb", 0.625, 0.625, 0.1363], ["Sb", 0.875, 0.875, 0.1363], ["Ga", 0.0006, 0.0002, 0.088], ["Ga", 0.2511, 0.2472, 0.0902], ["Ga", 0.9991, 0.5028, 0.0898], ["Ga", 0.2432, 0.7559, 0.0908], ["Ga", 0.502, 0.0017, 0.09], ["Ga", 0.7461, 0.2506, 0.0918], ["Ga", 0.5057, 0.4985, 0.0912], ["Ga", 0.7552, 0.7485, 0.0878], ["Sb", 0.1136, 0.3652, 0.0459], ["Sb", 0.3883, 0.1396, 0.0427], ["Sb", 0.128, 0.8773, 0.0394], ["Sb", 0.3893, 0.641, 0.0494], ["Sb", 0.6381, 0.3825, 0.0437], ["Sb", 0.8624, 0.1267, 0.0448], ["Sb", 0.6184, 0.8673, 0.0447], ["Sb", 0.8898, 0.6261, 0.0368], ["Ga", 0.9698, 0.2584, 0.9974], ["Ga", 0.3039, 0.9749, 0.004], ["Ga", 0.0097, 0.751, 0.9836], ["Ga", 0.2621, 0.4974, 0.0201], ["Ga", 0.5239, 0.2617, 0.9932], ["Ga", 0.706, 0.0282, 0.0027], ["Ga", 0.4908, 0.7533, 0.9897], ["Ga", 0.7921, 0.4694, 0.9942], ["O", 0.4819, 0.5637, 0.8836], ["Mg", 0.247, 0.8435, 0.562], ["Mg", 0.0092, 0.0523, 0.7851], ["Mg", 0.8676, 0.7621, 0.8269], ["O", 0.5862, 0.9491, 0.6407], ["O", 0.6007, 0.1951, 0.7659], ["Al", 0.395, 0.6694, 0.7908], ["O", 0.9673, 0.7611, 0.6378], ["O", 0.9713, 0.9923, 0.632], ["O", 0.705, 0.4882, 0.9515], ["Mg", 0.6675, 0.9526, 0.5878], ["Mg", 0.4565, 0.8522, 0.6246], ["O", 0.3839, 0.8612, 0.4811], ["O", 0.5746, 0.3289, 0.5721], ["O", 0.6016, 0.4348, 0.8012], ["Al", 0.091, 0.0107, 0.5988], ["Mg", 0.5056, 0.3228, 0.5151], ["Mg", 0.2751, 0.149, 0.6598], ["O", 0.6485, 0.2313, 0.4974], ["O", 0.7864, 0.0552, 0.7671], ["Mg", 0.2785, 0.3798, 0.6116], ["Mg", 0.3323, 0.5297, 0.8588], ["Mg", 0.2277, 0.8578, 0.6626], ["Al", 0.8861, 0.8796, 0.631], ["O", 0.0075, 0.962, 0.7312], ["Mg", 0.4284, 0.4444, 0.6849], ["Mg", 0.3776, 0.8509, 0.8572], ["O", 0.315, 0.4024, 0.8945], ["O", 0.9003, 0.3729, 0.9682], ["O", 0.8181, 0.4868, 0.668], ["O", 0.7146, 0.9854, 0.9492], ["Mg", 0.2116, 0.2609, 0.88], ["O", 0.382, 0.8515, 0.6758], ["O", 0.1631, 0.1071, 0.8947], ["O", 0.1262, 0.7319, 0.9479], ["O", 0.4336, 0.1033, 0.701], ["Mg", 0.473, 0.2792, 0.7882], ["Al", 0.3305, 0.0968, 0.7385], ["O", 0.9307, 0.1021, 0.8396], ["Mg", 0.1207, 0.6006, 0.5174], ["O", 0.9138, 0.1311, 0.6919], ["Mg", 0.667, 0.573, 0.6825], ["O", 0.2048, 0.2483, 0.5021], ["Al", 0.7331, 0.7617, 0.558], ["O", 0.3601, 0.9992, 0.8393], ["O", 0.4031, 0.3469, 0.4691], ["O", 0.6406, 0.993, 0.8328], ["O", 0.606, 0.878, 0.725], ["Al", 0.6617, 0.8612, 0.6752], ["Al", 0.9484, 0.8215, 0.8968], ["Al", 0.2711, 0.1218, 0.826], ["O", 0.996, 0.3395, 0.6889], ["Mg", 0.6575, 0.9587, 0.7756], ["O", 0.3464, 0.1807, 0.869], ["Al", 0.0673, 0.7501, 0.5996], ["O", 0.5367, 0.2605, 0.8458], ["Mg", 0.0097, 0.2683, 0.8248], ["Mg", 0.438, 0.29, 0.8906], ["O", 0.509, 0.0521, 0.9107], ["O", 0.8158, 0.8551, 0.8758], ["O", 0.7952, 0.9158, 0.6718], ["O", 0.7336, 0.6003, 0.7383], ["O", 0.0559, 0.6405, 0.5678], ["O", 0.7293, 0.8204, 0.7969], ["Al", 0.0062, 0.8445, 0.7607], ["Mg", 0.0899, 0.507, 0.5957], ["O", 0.8935, 0.2657, 0.5374], ["O", 0.5129, 0.8139, 0.8801], ["Al", 0.8849, 0.3966, 0.5166], ["O", 0.208, 0.0226, 0.56], ["Mg", 0.797, 0.5024, 0.6001], ["Mg", 0.7575, 0.5586, 0.9038], ["O", 0.0148, 0.2037, 0.7653], ["Al", 0.6035, 0.1087, 0.5231], ["Mg", 0.5628, 0.4799, 0.7484], ["O", 0.1571, 0.0282, 0.8124], ["O", 0.7243, 0.6324, 0.5777], ["O", 0.7643, 0.2544, 0.8213], ["Al", 0.9516, 0.4466, 0.6586], ["O", 0.9484, 0.4368, 0.6062], ["O", 0.6691, 0.6699, 0.8794], ["Mg", 0.5915, 0.6608, 0.6105], ["Mg", 0.8942, 0.1052, 0.5433], ["Mg", 0.7959, 0.4357, 0.7257], ["Mg", 0.0022, 0.6807, 0.6869], ["O", 0.6126, 0.1422, 0.9814], ["O", 0.5358, 0.4991, 0.4992], ["Al", 0.865, 0.6213, 0.7591], ["O", 0.9492, 0.3097, 0.8825], ["O", 0.2064, 0.7576, 0.6162], ["Mg", 0.0296, 0.8645, 0.5166], ["Mg", 0.3601, 0.0574, 0.5699], ["O", 0.7066, 0.4295, 0.8714], ["O", 0.3554, 0.3323, 0.5593], ["O", 0.0963, 0.4602, 0.9287], ["O", 0.4419, 0.3675, 0.6308], ["O", 0.5368, 0.6763, 0.7967], ["O", 0.3601, 0.5333, 0.8026], ["Al", 0.6549, 0.3398, 0.8345], ["O", 0.139, 0.8077, 0.775], ["O", 0.1579, 0.7656, 0.5031], ["O", 0.7161, 0.0881, 0.5567], ["Mg", 0.7357, 0.2805, 0.5629], ["Al", 0.2309, 0.3647, 0.5332], ["O", 0.9937, 0.4879, 0.5023], ["Mg", 0.6478, 0.7276, 0.76], ["O", 0.8477, 0.3737, 0.4657], ["O", 0.0109, 0.424, 0.8137], ["Mg", 0.514, 0.0841, 0.8501], ["O", 0.3463, 0.963, 0.7535], ["Mg", 0.5681, 0.2551, 0.7143], ["O", 0.3111, 0.7616, 0.8187], ["O", 0.9132, 0.5298, 0.8991], ["O", 0.4119, 0.8854, 0.9827], ["Al", 0.5415, 0.6897, 0.9063], ["Mg", 0.8562, 0.9997, 0.7177], ["O", 0.1795, 0.0102, 0.6441], ["Mg", 0.0627, 0.0513, 0.6848], ["Al", 0.1478, 0.1412, 0.9449], ["Mg", 0.163, 0.8964, 0.9328], ["O", 0.8054, 0.8634, 0.5861], ["Al", 0.1978, 0.704, 0.7449], ["O", 0.9035, 0.8579, 0.4763], ["O", 0.8009, 0.2754, 0.6161], ["Al", 0.062, 0.4783, 0.7704], ["O", 0.1368, 0.3646, 0.5722], ["Al", 0.3559, 0.6357, 0.5932], ["Mg", 0.3038, 0.4708, 0.7525], ["O", 0.213, 0.2671, 0.9422], ["Mg", 0.6763, 0.5608, 0.5248], ["Mg", 0.0608, 0.0311, 0.8622], ["Mg", 0.1249, 0.1255, 0.5282], ["Mg", 0.1732, 0.238, 0.7653], ["O", 0.0274, 0.1308, 0.5765], ["Mg", 0.4233, 0.6951, 0.691], ["O", 0.0223, 0.1551, 0.9658], ["O", 0.5115, 0.3357, 0.9426], ["O", 0.4292, 0.6655, 0.946], ["Al", 0.5308, 0.4427, 0.6005], ["O", 0.77, 0.4409, 0.543], ["Mg", 0.3204, 0.0436, 0.8999], ["Mg", 0.4399, 0.4952, 0.9363], ["O", 0.0082, 0.7248, 0.864], ["Mg", 0.4676, 0.8347, 0.5343], ["O", 0.2173, 0.6264, 0.879], ["O", 0.2183, 0.2924, 0.6519], ["O", 0.341, 0.696, 0.7433], ["O", 0.7348, 0.7149, 0.5073], ["Mg", 0.8018, 0.1528, 0.6513], ["O", 0.0626, 0.5409, 0.6607], ["O", 0.2559, 0.5403, 0.6083], ["O", 0.9425, 0.5106, 0.7414], ["O", 0.4391, 0.3669, 0.7385], ["Mg", 0.7484, 0.8355, 0.9336], ["O", 0.9357, 0.7349, 0.7382], ["O", 0.8145, 0.2832, 0.7412], ["Al", 0.9642, 0.4063, 0.9199], ["Mg", 0.9908, 0.2876, 0.5871], ["Mg", 0.1586, 0.3895, 0.6903], ["O", 0.1426, 0.5988, 0.7754], ["O", 0.8529, 0.6125, 0.8103], ["O", 0.7092, 0.2008, 0.908], ["Mg", 0.2089, 0.6093, 0.659], ["O", 0.9003, 0.7781, 0.9455], ["Mg", 0.8179, 0.9817, 0.8269], ["O", 0.2464, 0.4975, 0.5138], ["O", 0.3066, 0.8692, 0.9085], ["Mg", 0.6512, 0.8279, 0.8488], ["Mg", 0.5252, 0.0971, 0.6537], ["Al", 0.2246, 0.4056, 0.9366], ["O", 0.0051, 0.0314, 0.5038], ["Mg", 0.3934, 0.5594, 0.5225], ["O", 0.0367, 0.9269, 0.9032], ["Mg", 0.153, 0.6978, 0.8289], ["Mg", 0.8926, 0.4849, 0.8421], ["O", 0.5147, 0.5747, 0.7048], ["O", 0.4802, 0.1581, 0.5448], ["O", 0.2339, 0.0291, 0.959], ["Mg", 0.4532, 0.9348, 0.7151], ["O", 0.2834, 0.5072, 0.694], ["O", 0.157, 0.7307, 0.6959], ["O", 0.6452, 0.3987, 0.7064], ["Mg", 0.8351, 0.2022, 0.8717], ["Mg", 0.4832, 0.8999, 0.9295], ["O", 0.5602, 0.9847, 0.5029], ["Mg", 0.6994, 0.3507, 0.6544], ["O", 0.4731, 0.5505, 0.575], ["O", 0.3077, 0.475, 0.9699], ["O", 0.4376, 0.691, 0.6303], ["O", 0.9449, 0.8957, 0.8038], ["O", 0.3377, 0.1796, 0.7818], ["Al", 0.7425, 0.1951, 0.7738], ["Al", 0.6359, 0.0975, 0.9309], ["Mg", 0.6698, 0.3516, 0.9225], ["O", 0.1695, 0.2382, 0.826], ["O", 0.6467, 0.1909, 0.6672], ["O", 0.6007, 0.7743, 0.9489], ["O", 0.1624, 0.3902, 0.7491], ["Mg", 0.2804, 0.7093, 0.924], ["Mg", 0.2548, 0.9091, 0.7939], ["O", 0.5993, 0.8114, 0.5685], ["Mg", 0.5917, 0.5649, 0.8376], ["O", 0.4053, 0.144, 0.6176], ["O", 0.2055, 0.134, 0.7165], ["O", 0.6391, 0.492, 0.6276], ["Al", 0.4519, 0.2524, 0.5873], ["O", 0.6517, 0.7271, 0.6599], ["Al", 0.9418, 0.2436, 0.7228], ["O", 0.3926, 0.9083, 0.577], ["O", 0.3535, 0.706, 0.5468], ["O", 0.0658, 0.8746, 0.5729], ["Mg", 0.0675, 0.611, 0.903]]}, "definitions": "The barrier for holes is the channel's valence edge less the insulator's, and that for electrons is the insulator's conduction edge less the channel's. By our own rule, the glass's valence edge passes over one filled level for every 20 anions, which in oxides usually puts it 0.2 to 0.7 eV under the highest, and with nitrogen can put it further. Its conduction edge passes over up to as many empty levels that are spread over fewer than ten atoms.", "run_times": ["r²SCAN and HSE06 on the channel's crystal in our DFT code (8 atoms): 64 s on 16 vCPUs (AMD EPYC).", "melt, quench and vibrations of the glass with PET-MAD, 6 runs (129 atoms): 3,215 to 3,412 s each on 4 vCPUs (AMD EPYC).", "r²SCAN relaxation of the glass in our DFT code, 6 runs (129 atoms): 93 to 545 s each on 16 vCPUs (AMD EPYC, Intel Xeon).", "levels of the glass in our DFT code, once with HSE06 and twice with dielectric-dependent PBE0, 6 runs (129 atoms): 276 to 616 s each on 16 vCPUs (AMD EPYC, Intel Xeon).", "melt and quench of the insulator on the channel with PET-MAD, 10 runs (300 atoms): 739 to 4,702 s each on 16 vCPUs (AMD EPYC, Intel Xeon).", "r²SCAN relaxation of the stack in our DFT code, 10 runs (300 atoms): 283 to 785 s each on 16 vCPUs (AMD EPYC, Intel Xeon)."]}